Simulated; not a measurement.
{"formula": "TiFeRhAl", "space_group": "F-43m", "property": "point defect", "of": {"defect": "Ga on Al's site"}, "method": {"name": "r²SCAN supercell at one k-point, searched from several starting structures in PBEsol, corrected for its size, and set against HSE06's band edges", "program": "VASP 6.6.1, with our DFT code for the band edges and the permittivity, and pydefect 0.10.1 for the correction"}, "notes": ["An electron that might trap itself beside it wasn't sought. Only the nearest neighbours are listed, so longer bonds may be left out.", "The remaining notes are on the crystal's structure and ground state.", "In an intermetallic compound, boride, carbide or silicide of a transition metal, the gap in r²SCAN can be too wide as well as too narrow."], "caution": "Some of these results are doubtful; see the notes after them.", "values": {"stable_charges": null, "transition_levels": null, "formation_energy_with_fermi_level_at_valence_band_top_eV": null, "formation_energy_with_fermi_level_in_mid_gap_eV": null}, "structure": {"cell": {"a": 5.924}, "sites": [["Ti", "4a", 0, 0, 0], ["Fe", "4c", 0.25, 0.25, 0.25], ["Rh", "4d", 0.75, 0.75, 0.75], ["Al", "4b", 0.5, 0.5, 0.5]], "relaxed_in": "r²SCAN", "starting_structure": "a calculated one from the Open Quantum Materials Database"}, "ground_state": {"method": "r²SCAN", "program": "our DFT code", "energy_above_hull_meV_per_atom": 0, "magnetic_order": "none"}, "notes_on_the_results": {"notes": ["Charges from +2 to −2 were calculated, in a supercell of 64 atoms whose images lie 10.3 Å apart. There, at one mean-value k-point, away from Γ, VASP relaxed 14 defect structures with PBEsol, and then, with r²SCAN, the best at each charge that the defect held. A relaxation stops, often at its first step in the second functional, once it is predicted to gain under 4 meV more in the first or 8 meV in the second, and that gain is counted. One that runs out of steps may have up to 50 meV left. The size correction (after Kumagai and Oba) uses a static permittivity of 54. Across a direct gap of only 0.40 eV that permittivity may be too large, and so the correction too small.", "The band edges are HSE06's, by our DFT code, 1.3 eV apart. Aligned by the mean electrostatic potential, HSE06's valence-band top lies 0.39 eV below r²SCAN's, and its conduction-band bottom 0.53 eV above r²SCAN's, whose gap is 0.37 eV with the supercell's settings. Unless it is said below, a deep level stays put while those edges move, so its depth changes by that edge's shift.", "The defect's levels aren't settled, since not every starting structure settled in the search for a distortion that traps a hole there.", "What follows is what came out all the same, and none of it is settled. The states that are counted give no level in the gap.", "At a charge of 0, it has 4 Fe at 2.57 Å, 4 Rh at 2.58 Å and 6 Ti at 2.96 Å, where Al had 4 Fe at 2.57 Å, 4 Rh at 2.57 Å and 6 Ti at 2.96 Å.", "Formation energy, not settled: 0.36 eV with the Fermi level in mid-gap (0.36 eV at the valence-band top and 0.36 eV at the conduction-band bottom), under the conditions of growth that favour the defect most, with chemical potentials, counted from the elements at 0 K, of −0.61 eV for Ga and −0.80 eV for Al, in equilibrium with solid RhAl from the Materials Project, solid Rh₂TiAl from OQMD and solid Ti₂Fe₃Ga (structure by analogy).", "Not every starting structure settled in the search for a distortion that traps a hole at a charge of 0, so a lower state at a charge of +1 may have been missed."], "on_the_method": {"known_error": "This sort of defect wasn't checked systematically, but donors' levels deeper than 0.1 eV were 0.4 eV from measured ones on average, and anion vacancies' 0.6 eV; formation energies were 0.5 eV off for Schottky and Frenkel pairs, nearly all in halides, and a like calculation of neutral oxygen vacancies was 0.8 eV off."}}, "run_times": {"this_property": ["Our DFT code, r²SCAN single point (4 atoms, 6×6×6 k-mesh): 3 s on 4 vCPUs (AMD EPYC).", "Our DFT code, HSE06 single point with band energies (4 atoms, 7×7×7 k-mesh, bands at 3 k-points): 51 s on 16 vCPUs (Intel Xeon).", "Our DFT code, r²SCAN single point with band energies (4 atoms, 7×7×7 k-mesh, bands at 4 k-points): 7 s on 4 vCPUs (Intel Xeon).", "Our DFT code, r²SCAN DFPT Γ-point phonons, permittivity and Born charges with their ground state (4 atoms, 9×9×9 k-mesh, 14×14×14 k-mesh for the density and further k-points of its own for the field's response): 73 s on 4 vCPUs (AMD EPYC).", "pydefect, finite-size charge corrections, 12 runs: 2 to 3 s each on 4 vCPUs (AMD EPYC), summing to 25 s.", "Its runs, timed or not, include those on the perfect crystal, and any on an element, but not those behind its hull of competing phases."]}}